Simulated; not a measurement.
{"formula": "LaRh3Sb", "space_group": "Imma", "property": "relaxed structure and formation energy", "method": {"name": "r²SCAN", "program": "dft", "known_error": "On compounds other than oxides and halides in our tests, it missed measured formation enthalpies by 0.06 eV per atom and volumes by 1.6% on average. Its competing phases and elements may have used any of our builds. Put on one zero, their energies agreed within 0.13 meV per atom in nine of ten, but about one magnetic run in fifty ended in another state."}, "notes": ["A learned potential took the relaxation's first steps, and DFT finished it. No distortion of lower symmetry was looked for, except any that an order of spins or orbitals brings, so the crystal may be unstable against one.", "The values with spin–orbit coupling rest on a further run, with no atom moved. All the others leave it out.", "The hull is built from a list of measured and predicted phases of these elements, in the same method. Most of those were relaxed by a learned potential and then loosely by DFT, which in a few left the potential's cell as it was.", "In our tests the cohesive energies of 22 transition metals missed by 0.4 eV per atom on average, and a compound carries its elements' errors in proportion.", "The states at the Fermi level are averaged over about 0.1 eV.", "A label such as Rh1 counts that element's sites, in the structure's order.", "The formation energy is relative to double hcp La, fcc Rh and rhombohedral Sb.", "Our list of phases has no other structure of this formula, so none was compared."], "structure": {"cell": {"a": 5.639, "b": 7.78, "c": 8.854}, "sites": [["La", "4e", 0, 0.25, 0.4879], ["Rh", "4e", 0, 0.25, 0.8006], ["Rh", "8g", 0.25, 0.0481, 0.25], ["Sb", "4a", 0, 0, 0]], "relaxed_in": "r²SCAN", "before_relaxation": {"source": "a calculated one from the Alexandria database", "space_group": "Imma", "cell": {"a": 5.664, "b": 7.789, "c": 8.94}, "sites": [["La", "4e", 0, 0.25, 0.4902], ["Rh", "4e", 0, 0.25, 0.8009], ["Rh", "8g", 0.25, 0.0512, 0.25], ["Sb", "4a", 0, 0, 0]]}}, "values": {"formation_energy_eV_per_atom": -0.636, "energy_above_hull_meV_per_atom": 78, "cohesive_energy_eV_per_atom": 5.2, "band_gap_eV": 0.0, "states_at_fermi_level_per_eV_per_atom": 0.46, "unenhanced_sommerfeld_coefficient_mJ_per_K2_per_mol_of_atoms": 1.08, "density_g_per_cm3": 9.74, "volume_Å3_per_atom": 19.42, "magnetic_order": "none", "formation_energy_with_spin_orbit_eV_per_atom": -0.632, "band_gap_with_spin_orbit_eV": 0.0, "states_at_fermi_level_with_spin_orbit_per_eV_per_atom": 0.46, "dimensions_of_bonding": 3, "is_polar": false, "nearest_neighbours_Å": {"Rh–Sb": 2.63, "La–Rh": 2.77}, "neighbours": {"La": "11 Rh (5 at 2.77 to 2.98 and 6 at 3.38 to 3.57 Å), 4 Sb at 3.43 Å and 2 La at 3.90 Å", "Rh1": "2 Sb at 2.63 Å, 6 Rh (4 at 2.75 and 2 at 2.96 Å) and 3 La (1 at 2.77 and 2 at 3.38 Å)", "Rh2": "2 Sb at 2.65 Å, 5 Rh (2 at 2.75, 2 at 2.82 and 1 at 3.14 Å) and 4 La (2 at 2.98 and 2 at 3.57 Å)", "Sb": "6 Rh (2 at 2.63 and 4 at 2.65 Å) and 4 La at 3.43 Å"}, "shortest_distances_of_other_pairs_Å": {"Sb–Sb": 3.89}, "lowest_mixture_of_other_formulas": [{"formula": "LaRh3Sb2", "space_group": "C2/m", "share_of_atoms": 0.6, "formation_energy_eV_per_atom": -0.821, "structure_is_from": "Alexandria"}, {"formula": "LaRh3", "space_group": "P6_3/mmc", "share_of_atoms": 0.4, "formation_energy_eV_per_atom": -0.553, "structure_is_from": "the Materials Project"}], "energy_above_that_mixture_meV_per_atom": 78}, "notes_on_the_results": {"notes": ["No lower state came from starting with parallel spins."]}, "run_times": {"relaxation_and_ground_state": ["The learned potential PET-MAD, first guess at the structure, which DFT may not use (10 atoms): 13 s on 4 vCPUs (AMD EPYC).", "r²SCAN single point, 5 runs (10 atoms): from 13 s (192 k-points, light settings) to 39 s (500 k-points) on 4 vCPUs (Intel Xeon), summing to 2.0 min.", "r²SCAN relaxation (10 atoms, 256 k-points, 6 steps): 13 s on 16 vCPUs (Intel Xeon).", "r²SCAN single point with band energies (10 atoms, 256 k-points, bands at 195 k-points): 18 s on 16 vCPUs (Intel Xeon).", "r²SCAN single point with density of states (10 atoms, 5×5×5 k-mesh, 10×10×10 k-mesh for the density of states): 10 s on 16 vCPUs (Intel Xeon).", "r²SCAN+SOC single point with density of states (10 atoms, 5×5×5 k-mesh, 10×10×10 k-mesh for the density of states): 53 s on 16 vCPUs (Intel Xeon).", "Together these used 34 vCPU-minutes."]}}